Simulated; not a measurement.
{"material": "amorphous B₀.₈Ge₀.₂O₁.₃₇N₀.₁₅ on InGaAs₂", "family": "amorphous insulators on silicon, germanium and other cubic channels", "design": {"channel": "InGaAs2", "host": "B", "guest": "Ge", "share": 0.2, "nitrogen": 0.1}, "what": "one periodic stack of amorphous B₀.₈Ge₀.₂O₁.₃₇N₀.₁₅ and InGaAs₂(001), with two interfaces", "formula": "Ga24In24As40B56Ge14N12O106", "method": "A stack is periodic, with two abrupt interfaces on InGaAs₂(001), and has no native oxide, interlayer, hydrogen or fixed charge. Both of the channel's faces end in Ga and In. The insulator has just enough extra anions to take the electrons of the faces' cut bonds. The channel is an unstrained, ordered cell of eight atoms, and not a random alloy. The insulator was melted and quenched between the faces by the learned potential PET-MAD, with every mass set to 25 u, under restraints that keep the channel whole, its back bonds free of anions, the anions apart and the film unpolarised. Then r²SCAN relaxed it for up to about eight steps at one k-point, with the channel's inner planes held, and lined up the two sides by the potentials at their atoms. The insulator's edges are medians over 6 cells of the glass alone, which PET-MAD quenched and r²SCAN relaxed. They are from PBE0 with 1/ε∞ of exact exchange, in one snapshot of PET-MAD's zero-point and 300 K vibrations. The channel's edges are HSE06's at r²SCAN's lattice, with the valence edge raised as spin–orbit coupling raises r²SCAN's. The code is our DFT code, but for the channel's lattice and spin–orbit shift and the glass's ε∞, which are VASP's.", "check_against_measurements": {"summary": "This method failed its check, against internal photoemission from one group on 12 channels and photoemission from seven groups on silicon. Between channels, a change in the insulator's conduction edge over the channel's valence edge was 0.68 eV off (root mean square), where 0.5 was allowed and predicting no change gives 0.70. A change of insulator was 0.69 eV off for electrons, against 0.64, and 0.87 for holes, against 0.92. Without silica, both were about twice as far off as predicting no change. Against internal photoemission, the conduction edges of insulators other than silica lay 0.5 eV too low on silicon, on average, and 0.5 eV too high on germanium. Barriers for holes were 0.7 eV too high on average, and Al₂O₃'s and HfO₂'s on silicon 0.9 to 2.3 eV too high. Nine of the alloy channels weren't compared, SiGe among them. The channel's gap, which the barrier for electrons subtracts, is unchecked, as are the density, the permittivity and the bonds.", "properties": {}}, "caveats": ["The potential feels no long-range field, and it sets where the ions near the interface end up, and so the interface's dipole. Melting eight pairs again in r²SCAN moved their mean barriers by up to 0.7 eV, and the standard errors leave that out.", "A stack has a gap if r²SCAN gives it over 0.3 eV at its one k-point. The others are averaged in, and the mean is unsound if they are the majority.", "By our own rule, a cell is partly crystallised if its cations' strongest Bragg peak is over half a perfect crystal's. Glassy ones have 0.15 to 0.4 of it, and some lie between.", "The hybrid's gaps of these glasses can miss those of real films by about 2 eV either way. Silica's is 9.9 eV against a measured 8.9 (Afanas'ev and Stesmans, 2000)."], "this_stack": {"electron_barrier_ev": null, "hole_barrier_ev": null, "r2scan_gap_at_one_k_point_ev": 0.011}, "mean_of_all_stacks": {"electron_barrier_ev": null, "hole_barrier_ev": null, "percent_with_a_gap": 10.0}, "partly_crystallised": false, "strongest_bragg_peak_of_the_cations": 0.15, "mean_atom_of_the_channel_faces": {"bonds_to_insulator_anions": 2.25, "bonds_to_insulator_cations": 0.062, "bonds_along_the_face": 0.0, "share_with_under_four_bonds": 0.062}, "largest_force_left_ev_angstrom": 0.596, "quench_ps": 13.8, "structure_from_learned_potential": {"lattice_angstrom": [[11.782, 0.0, 0.0], [0.0, 11.782, 0.0], [0.0, 0.0, 36.207]], "sites_fractional": [["Ga", 0.0103, 0.9434, 0.4266], ["In", 0.2385, 0.2381, 0.4074], ["Ga", 0.0125, 0.5059, 0.4019], ["In", 0.2113, 0.7483, 0.4153], ["Ga", 0.5097, 0.9975, 0.3998], ["In", 0.7379, 0.219, 0.4007], ["Ga", 0.4534, 0.479, 0.4079], ["In", 0.734, 0.7674, 0.4206], ["As", 0.1129, 0.3658, 0.3637], ["As", 0.3794, 0.1223, 0.3653], ["As", 0.1054, 0.877, 0.3669], ["As", 0.3674, 0.6289, 0.3679], ["As", 0.6042, 0.3739, 0.3705], ["As", 0.8943, 0.1132, 0.3659], ["As", 0.6262, 0.8681, 0.3631], ["As", 0.8753, 0.6344, 0.3704], ["Ga", 0.991, 0.2442, 0.3249], ["In", 0.2452, 0.9955, 0.3256], ["Ga", 0.9942, 0.7467, 0.3268], ["In", 0.2475, 0.4979, 0.3253], ["Ga", 0.4963, 0.25, 0.3261], ["In", 0.7548, 0.0034, 0.3245], ["Ga", 0.4972, 0.7442, 0.3267], ["In", 0.7489, 0.5007, 0.3284], ["As", 0.1151, 0.125, 0.2847], ["As", 0.385, 0.375, 0.2847], ["As", 0.1151, 0.625, 0.2847], ["As", 0.385, 0.875, 0.2847], ["As", 0.6151, 0.125, 0.2847], ["As", 0.885, 0.375, 0.2847], ["As", 0.6151, 0.625, 0.2847], ["As", 0.885, 0.875, 0.2847], ["Ga", 0.0, 0.0, 0.244], ["In", 0.25, 0.25, 0.244], ["Ga", 0.0, 0.5, 0.244], ["In", 0.25, 0.75, 0.244], ["Ga", 0.5, 0.0, 0.244], ["In", 0.75, 0.25, 0.244], ["Ga", 0.5, 0.5, 0.244], ["In", 0.75, 0.75, 0.244], ["As", 0.1151, 0.375, 0.2034], ["As", 0.385, 0.125, 0.2034], ["As", 0.1151, 0.875, 0.2034], ["As", 0.385, 0.625, 0.2034], ["As", 0.6151, 0.375, 0.2034], ["As", 0.885, 0.125, 0.2034], ["As", 0.6151, 0.875, 0.2034], ["As", 0.885, 0.625, 0.2034], ["Ga", 0.0, 0.25, 0.1627], ["In", 0.25, 0.0, 0.1627], ["Ga", 0.0, 0.75, 0.1627], ["In", 0.25, 0.5, 0.1627], ["Ga", 0.5, 0.25, 0.1627], ["In", 0.75, 0.0, 0.1627], ["Ga", 0.5, 0.75, 0.1627], ["In", 0.75, 0.5, 0.1627], ["As", 0.1151, 0.125, 0.122], ["As", 0.385, 0.375, 0.122], ["As", 0.1151, 0.625, 0.122], ["As", 0.385, 0.875, 0.122], ["As", 0.6151, 0.125, 0.122], ["As", 0.885, 0.375, 0.122], ["As", 0.6151, 0.625, 0.122], ["As", 0.885, 0.875, 0.122], ["Ga", 0.0026, 0.0023, 0.0799], ["In", 0.2543, 0.2459, 0.0807], ["Ga", 0.0078, 0.4946, 0.0852], ["In", 0.2404, 0.7566, 0.0822], ["Ga", 0.5066, 0.9981, 0.0817], ["In", 0.7596, 0.2421, 0.0813], ["Ga", 0.503, 0.4972, 0.0842], ["In", 0.7522, 0.7512, 0.0809], ["As", 0.134, 0.3946, 0.0449], ["As", 0.3937, 0.1185, 0.0382], ["As", 0.104, 0.8735, 0.036], ["As", 0.3803, 0.6207, 0.0488], ["As", 0.6273, 0.3797, 0.0442], ["As", 0.9014, 0.1336, 0.0359], ["As", 0.6368, 0.8944, 0.038], ["As", 0.901, 0.6239, 0.0467], ["Ga", 0.0185, 0.2891, 0.0028], ["In", 0.284, 0.9548, 0.0032], ["Ga", 0.995, 0.7221, 0.9959], ["In", 0.2357, 0.5441, 0.9988], ["Ga", 0.524, 0.2495, 0.0048], ["In", 0.7601, 0.0383, 0.9875], ["Ga", 0.493, 0.7612, 0.0181], ["In", 0.7856, 0.4868, 0.0077], ["O", 0.2345, 0.9525, 0.6678], ["B", 0.6992, 0.6374, 0.8009], ["N", 0.7683, 0.1182, 0.9348], ["B", 0.3581, 0.9298, 0.8173], ["O", 0.1173, 0.5336, 0.7012], ["Ge", 0.2958, 0.235, 0.712], ["O", 0.4258, 0.3202, 0.7182], ["B", 0.8299, 0.9384, 0.4704], ["N", 0.0883, 0.2983, 0.9565], ["O", 0.8416, 0.9179, 0.4332], ["B", 0.475, 0.2017, 0.6547], ["Ge", 0.227, 0.6281, 0.6914], ["O", 0.1015, 0.2528, 0.858], ["B", 0.7231, 0.0956, 0.8119], ["B", 0.8824, 0.1399, 0.6097], ["O", 0.6345, 0.4194, 0.529], ["Ge", 0.1041, 0.9052, 0.8238], ["Ge", 0.9805, 0.3838, 0.9347], ["B", 0.7087, 0.4537, 0.8301], ["O", 0.8056, 0.2213, 0.4519], ["O", 0.9, 0.0683, 0.58], ["Ge", 0.7416, 0.8374, 0.7558], ["O", 0.7008, 0.7872, 0.7125], ["Ge", 0.5537, 0.298, 0.5185], ["O", 0.7082, 0.64, 0.9783], ["O", 0.2816, 0.606, 0.6474], ["O", 0.7202, 0.1869, 0.7895], ["O", 0.8199, 0.1652, 0.513], ["B", 0.4685, 0.8002, 0.4426], ["O", 0.1887, 0.2249, 0.4605], ["O", 0.1523, 0.1399, 0.7029], ["O", 0.5082, 0.6644, 0.9758], ["B", 0.6415, 0.3252, 0.8838], ["Ge", 0.4842, 0.8921, 0.665], ["O", 0.246, 0.9314, 0.8088], ["N", 0.031, 0.1634, 0.4987], ["B", 0.4748, 0.9747, 0.8722], ["O", 0.5188, 0.7773, 0.7664], ["B", 0.4108, 0.3006, 0.4606], ["B", 0.469, 0.0732, 0.7048], ["B", 0.9804, 0.4619, 0.4767], ["O", 0.2247, 0.3976, 0.7987], ["B", 0.602, 0.6148, 0.9607], ["B", 0.6647, 0.2874, 0.7834], ["O", 0.9099, 0.0091, 0.4842], ["B", 0.678, 0.1973, 0.9413], ["N", 0.3079, 0.2386, 0.9375], ["O", 0.7533, 0.5624, 0.825], ["B", 0.8754, 0.4807, 0.5375], ["O", 0.1808, 0.7712, 0.6897], ["O", 0.1763, 0.3772, 0.9024], ["O", 0.6358, 0.0729, 0.8367], ["O", 0.4369, 0.9853, 0.6308], ["B", 0.373, 0.6142, 0.4616], ["B", 0.6982, 0.8506, 0.6809], ["B", 0.1322, 0.6053, 0.8128], ["O", 0.2515, 0.2379, 0.7604], ["O", 0.5303, 0.1435, 0.6815], ["O", 0.574, 0.7603, 0.4457], ["O", 0.5851, 0.412, 0.5934], ["B", 0.0768, 0.2133, 0.5324], ["O", 0.754, 0.8771, 0.4909], ["O", 0.5872, 0.6119, 0.7953], ["O", 0.3082, 0.6566, 0.9531], ["O", 0.4463, 0.7629, 0.9202], ["Ge", 0.5829, 0.7935, 0.9055], ["Ge", 0.8808, 0.1656, 0.9049], ["O", 0.087, 0.5054, 0.4863], ["B", 0.215, 0.1737, 0.5801], ["B", 0.1021, 0.1503, 0.4656], ["O", 0.2415, 0.2765, 0.5982], ["B", 0.1931, 0.3114, 0.8717], ["O", 0.0283, 0.8497, 0.786], ["B", 0.9052, 0.0657, 0.8337], ["O", 0.3642, 0.3593, 0.431], ["O", 0.0878, 0.4057, 0.7496], ["O", 0.2734, 0.5729, 0.4769], ["N", 0.6273, 0.205, 0.4865], ["O", 0.8214, 0.5941, 0.9135], ["O", 0.4319, 0.3451, 0.4945], ["O", 0.9777, 0.6897, 0.8856], ["Ge", 0.6934, 0.5667, 0.8915], ["B", 0.1232, 0.4347, 0.784], ["Ge", 0.3411, 0.1722, 0.8923], ["N", 0.0247, 0.0361, 0.835], ["B", 0.2622, 0.8433, 0.6762], ["O", 0.6362, 0.6953, 0.8742], ["B", 0.3078, 0.2939, 0.6282], ["B", 0.9375, 0.6023, 0.9041], ["B", 0.1039, 0.0633, 0.7202], ["O", 0.4415, 0.9478, 0.7912], ["Ge", 0.3212, 0.5252, 0.6084], ["O", 0.3915, 0.6379, 0.7901], ["O", 0.6583, 0.5795, 0.5676], ["O", 0.5877, 0.2963, 0.7564], ["O", 0.4113, 0.3401, 0.7837], ["O", 0.0103, 0.0984, 0.9132], ["O", 0.3203, 0.6206, 0.7299], ["B", 0.4737, 0.3205, 0.752], ["O", 0.3521, 0.3979, 0.6345], ["N", 0.2163, 0.0667, 0.5963], ["O", 0.6254, 0.171, 0.9754], ["O", 0.8733, 0.9001, 0.7469], ["O", 0.4307, 0.9033, 0.4306], ["N", 0.0601, 0.8036, 0.4501], ["O", 0.8982, 0.3824, 0.9802], ["B", 0.1674, 0.5491, 0.4635], ["O", 0.8697, 0.6938, 0.4574], ["O", 0.4474, 0.1905, 0.4526], ["O", 0.0106, 0.2797, 0.5547], ["O", 0.302, 0.2811, 0.8613], ["B", 0.9196, 0.1161, 0.4994], ["O", 0.5948, 0.2565, 0.8581], ["O", 0.8617, 0.7798, 0.9744], ["N", 0.4696, 0.0995, 0.8759], ["B", 0.1909, 0.6819, 0.9421], ["O", 0.5986, 0.5505, 0.9308], ["O", 0.4595, 0.3498, 0.9743], ["B", 0.1996, 0.3259, 0.9377], ["O", 0.6384, 0.9341, 0.7733], ["O", 0.5381, 0.2494, 0.6275], ["O", 0.8871, 0.2538, 0.6057], ["O", 0.6072, 0.0948, 0.4287], ["O", 0.2719, 0.4089, 0.9615], ["O", 0.7161, 0.7503, 0.5402], ["O", 0.2316, 0.0679, 0.8875], ["O", 0.9476, 0.4408, 0.4419], ["O", 0.8134, 0.9173, 0.6126], ["O", 0.5678, 0.9301, 0.8901], ["B", 0.966, 0.7414, 0.4541], ["O", 0.8846, 0.3153, 0.906], ["O", 0.1716, 0.7125, 0.9081], ["O", 0.87, 0.4171, 0.5692], ["N", 0.3462, 0.2017, 0.6542], ["Ge", 0.0957, 0.1094, 0.8726], ["B", 0.8533, 0.9618, 0.5801], ["B", 0.0958, 0.7224, 0.8756], ["B", 0.812, 0.9836, 0.6439], ["B", 0.5669, 0.1443, 0.8565], ["O", 0.1932, 0.6405, 0.7815], ["B", 0.56, 0.1607, 0.4564], ["O", 0.0666, 0.5096, 0.807], ["O", 0.8213, 0.0265, 0.8107], ["O", 0.3701, 0.0993, 0.7206], ["N", 0.1206, 0.6612, 0.9747], ["B", 0.9225, 0.3141, 0.575], ["O", 0.2075, 0.3543, 0.6973], ["O", 0.0829, 0.0743, 0.4371], ["Ge", 0.2982, 0.0494, 0.6355], ["O", 0.4634, 0.5517, 0.4526], ["O", 0.6873, 0.8063, 0.9418], ["O", 0.8501, 0.0933, 0.6431], ["O", 0.0055, 0.521, 0.9201], ["O", 0.3718, 0.8007, 0.6744], ["O", 0.5215, 0.2425, 0.5624], ["B", 0.7604, 0.7419, 0.9629], ["O", 0.3906, 0.826, 0.983], ["B", 0.1393, 0.4269, 0.7157], ["O", 0.9111, 0.4344, 0.5055], ["B", 0.4027, 0.7289, 0.9536], ["B", 0.4974, 0.6752, 0.7828], ["O", 0.8448, 0.9044, 0.548], ["O", 0.6145, 0.8288, 0.6553], ["O", 0.1423, 0.5768, 0.4269], ["O", 0.8394, 0.592, 0.5382], ["O", 0.3979, 0.9125, 0.8532], ["B", 0.7531, 0.2002, 0.4837], ["O", 0.6487, 0.2909, 0.9205], ["O", 0.7751, 0.9366, 0.676], ["O", 0.5102, 0.963, 0.7076], ["B", 0.2987, 0.6339, 0.7666], ["B", 0.5464, 0.3015, 0.5943], ["O", 0.7599, 0.7254, 0.7872], ["B", 0.5298, 0.8891, 0.776], ["O", 0.094, 0.8424, 0.8663], ["O", 0.8619, 0.1476, 0.8576], ["B", 0.3609, 0.3309, 0.9573], ["B", 0.981, 0.91, 0.7582], ["N", 0.6784, 0.433, 0.8687], ["O", 0.703, 0.3818, 0.8019], ["O", 0.3697, 0.7318, 0.4539], ["B", 0.2953, 0.3221, 0.7809], ["O", 0.1828, 0.1876, 0.5433], ["B", 0.7721, 0.842, 0.5271], ["B", 0.6272, 0.469, 0.5634], ["O", 0.1407, 0.659, 0.845], ["O", 0.0494, 0.9908, 0.7395], ["B", 0.7385, 0.6393, 0.5483]]}, "structure_after_r2scan": {"lattice_angstrom": [[11.782, 0.0, 0.0], [0.0, 11.782, 0.0], [0.0, 0.0, 36.207]], "sites_fractional": [["Ga", 0.0242, 0.9381, 0.4221], ["In", 0.236, 0.2335, 0.4066], ["Ga", 0.0185, 0.5041, 0.4033], ["In", 0.2281, 0.746, 0.4156], ["Ga", 0.5112, 0.9915, 0.3988], ["In", 0.7297, 0.2154, 0.4021], ["Ga", 0.4574, 0.4692, 0.4072], ["In", 0.7488, 0.7548, 0.421], ["As", 0.1139, 0.3651, 0.3635], ["As", 0.3807, 0.1201, 0.3656], ["As", 0.1146, 0.8701, 0.364], ["As", 0.3739, 0.6269, 0.3673], ["As", 0.6044, 0.3703, 0.3688], ["As", 0.8907, 0.1193, 0.3657], ["As", 0.6333, 0.8649, 0.3636], ["As", 0.8793, 0.6297, 0.3714], ["Ga", 0.9929, 0.2458, 0.3246], ["In", 0.2484, 0.9977, 0.3248], ["Ga", 0.9936, 0.7452, 0.3264], ["In", 0.2479, 0.4984, 0.3257], ["Ga", 0.4951, 0.2473, 0.3257], ["In", 0.755, 0.0027, 0.3248], ["Ga", 0.5011, 0.7486, 0.3268], ["In", 0.7492, 0.5003, 0.3284], ["As", 0.1151, 0.125, 0.2847], ["As", 0.385, 0.375, 0.2847], ["As", 0.1151, 0.625, 0.2847], ["As", 0.385, 0.875, 0.2847], ["As", 0.6151, 0.125, 0.2847], ["As", 0.885, 0.375, 0.2847], ["As", 0.6151, 0.625, 0.2847], ["As", 0.885, 0.875, 0.2847], ["Ga", 0.0, 0.0, 0.244], ["In", 0.25, 0.25, 0.244], ["Ga", 0.0, 0.5, 0.244], ["In", 0.25, 0.75, 0.244], ["Ga", 0.5, 0.0, 0.244], ["In", 0.75, 0.25, 0.244], ["Ga", 0.5, 0.5, 0.244], ["In", 0.75, 0.75, 0.244], ["As", 0.1151, 0.375, 0.2034], ["As", 0.385, 0.125, 0.2034], ["As", 0.1151, 0.875, 0.2034], ["As", 0.385, 0.625, 0.2034], ["As", 0.6151, 0.375, 0.2034], ["As", 0.885, 0.125, 0.2034], ["As", 0.6151, 0.875, 0.2034], ["As", 0.885, 0.625, 0.2034], ["Ga", 0.0, 0.25, 0.1627], ["In", 0.25, 0.0, 0.1627], ["Ga", 0.0, 0.75, 0.1627], ["In", 0.25, 0.5, 0.1627], ["Ga", 0.5, 0.25, 0.1627], ["In", 0.75, 0.0, 0.1627], ["Ga", 0.5, 0.75, 0.1627], ["In", 0.75, 0.5, 0.1627], ["As", 0.1151, 0.125, 0.122], ["As", 0.385, 0.375, 0.122], ["As", 0.1151, 0.625, 0.122], ["As", 0.385, 0.875, 0.122], ["As", 0.6151, 0.125, 0.122], ["As", 0.885, 0.375, 0.122], ["As", 0.6151, 0.625, 0.122], ["As", 0.885, 0.875, 0.122], ["Ga", 0.9993, 0.0054, 0.078], ["In", 0.2528, 0.2468, 0.0808], ["Ga", 0.0069, 0.4947, 0.0843], ["In", 0.2384, 0.7578, 0.0822], ["Ga", 0.5061, 0.9976, 0.0815], ["In", 0.76, 0.2423, 0.0796], ["Ga", 0.4975, 0.5017, 0.082], ["In", 0.7474, 0.7547, 0.0811], ["As", 0.1306, 0.3905, 0.0431], ["As", 0.3909, 0.1187, 0.0396], ["As", 0.1009, 0.8697, 0.0352], ["As", 0.3643, 0.6189, 0.0458], ["As", 0.6248, 0.3799, 0.0429], ["As", 0.8992, 0.1337, 0.0322], ["As", 0.6304, 0.8923, 0.0373], ["As", 0.8944, 0.6238, 0.0477], ["Ga", 0.0238, 0.2936, 0.9959], ["In", 0.2798, 0.9593, 0.0041], ["Ga", 0.9828, 0.7215, 0.9958], ["In", 0.2172, 0.5391, 0.9948], ["Ga", 0.5187, 0.2464, 0.0048], ["In", 0.7543, 0.0258, 0.986], ["Ga", 0.4893, 0.756, 0.0165], ["In", 0.7874, 0.4835, 0.0066], ["O", 0.2079, 0.95, 0.6634], ["B", 0.6808, 0.6208, 0.8033], ["N", 0.7555, 0.1111, 0.9345], ["B", 0.33, 0.9155, 0.8212], ["O", 0.1069, 0.5313, 0.7108], ["Ge", 0.2632, 0.2381, 0.7372], ["O", 0.3914, 0.3227, 0.7372], ["B", 0.8334, 0.9307, 0.4633], ["N", 0.0903, 0.3133, 0.9488], ["O", 0.8599, 0.9079, 0.4268], ["B", 0.4508, 0.1978, 0.6533], ["Ge", 0.2075, 0.6315, 0.6965], ["O", 0.0827, 0.2581, 0.8603], ["B", 0.7085, 0.0829, 0.8131], ["B", 0.842, 0.0864, 0.5991], ["O", 0.6235, 0.4073, 0.5286], ["Ge", 0.0764, 0.897, 0.8297], ["Ge", 0.9711, 0.3871, 0.9292], ["B", 0.702, 0.4394, 0.8331], ["O", 0.7856, 0.2392, 0.4536], ["O", 0.8773, 0.0206, 0.5695], ["Ge", 0.7115, 0.8226, 0.7575], ["O", 0.6664, 0.7805, 0.7138], ["Ge", 0.5366, 0.2892, 0.5208], ["O", 0.7224, 0.64, 0.9768], ["O", 0.2601, 0.5946, 0.6534], ["O", 0.6926, 0.1687, 0.7888], ["O", 0.8089, 0.1688, 0.5126], ["B", 0.4762, 0.79, 0.4398], ["O", 0.1775, 0.2269, 0.4589], ["O", 0.1216, 0.1455, 0.7282], ["O", 0.5238, 0.6382, 0.9857], ["B", 0.6247, 0.3128, 0.885], ["Ge", 0.4588, 0.8887, 0.668], ["O", 0.2186, 0.9206, 0.8127], ["N", 0.0165, 0.1608, 0.4949], ["B", 0.4537, 0.9603, 0.8741], ["O", 0.4999, 0.7611, 0.7721], ["B", 0.4025, 0.2952, 0.4607], ["B", 0.4314, 0.0812, 0.7071], ["B", 0.9987, 0.4433, 0.4768], ["O", 0.203, 0.3918, 0.8247], ["B", 0.6107, 0.6028, 0.9659], ["B", 0.6544, 0.278, 0.789], ["O", 0.8857, 0.0161, 0.4795], ["B", 0.6634, 0.1864, 0.942], ["N", 0.307, 0.2498, 0.9317], ["O", 0.741, 0.5492, 0.8262], ["B", 0.877, 0.4437, 0.5345], ["O", 0.1524, 0.7702, 0.689], ["O", 0.1916, 0.3903, 0.8941], ["O", 0.6265, 0.0571, 0.8393], ["O", 0.421, 0.9683, 0.6288], ["B", 0.3882, 0.6027, 0.4605], ["B", 0.6801, 0.8248, 0.6793], ["B", 0.1195, 0.6405, 0.8156], ["O", 0.239, 0.2268, 0.7853], ["O", 0.4947, 0.1501, 0.6841], ["O", 0.5822, 0.7523, 0.4408], ["O", 0.5802, 0.4082, 0.5937], ["B", 0.0609, 0.1979, 0.53], ["O", 0.7619, 0.853, 0.4801], ["O", 0.5676, 0.5928, 0.7995], ["O", 0.2712, 0.702, 0.9578], ["O", 0.4378, 0.7345, 0.9233], ["Ge", 0.5722, 0.7811, 0.9088], ["Ge", 0.866, 0.1626, 0.9046], ["O", 0.1061, 0.4866, 0.4844], ["B", 0.1985, 0.165, 0.5743], ["B", 0.0912, 0.1512, 0.4627], ["O", 0.2075, 0.2634, 0.5951], ["B", 0.182, 0.3263, 0.8617], ["O", 0.9834, 0.843, 0.7948], ["B", 0.8922, 0.0661, 0.834], ["O", 0.3623, 0.354, 0.4298], ["O", 0.1095, 0.4257, 0.7669], ["O", 0.2884, 0.5588, 0.474], ["N", 0.6119, 0.1969, 0.4884], ["O", 0.8152, 0.5775, 0.9126], ["O", 0.42, 0.3398, 0.4945], ["O", 0.9537, 0.6954, 0.8848], ["Ge", 0.6807, 0.5502, 0.8956], ["B", 0.1235, 0.449, 0.8027], ["Ge", 0.3297, 0.1653, 0.8899], ["N", 0.0124, 0.0424, 0.8338], ["B", 0.2343, 0.8425, 0.6754], ["O", 0.6236, 0.6795, 0.8785], ["B", 0.2781, 0.2753, 0.6252], ["B", 0.9246, 0.5966, 0.8995], ["B", 0.0753, 0.0553, 0.7369], ["O", 0.4138, 0.9312, 0.7945], ["Ge", 0.2739, 0.5119, 0.6132], ["O", 0.3708, 0.6218, 0.7936], ["O", 0.6652, 0.5659, 0.5649], ["O", 0.5666, 0.3086, 0.7673], ["O", 0.4001, 0.3395, 0.8027], ["O", 0.9976, 0.1018, 0.9134], ["O", 0.3069, 0.6351, 0.7327], ["B", 0.4521, 0.3243, 0.7688], ["O", 0.3047, 0.381, 0.6368], ["N", 0.206, 0.0577, 0.5906], ["O", 0.612, 0.158, 0.9759], ["O", 0.8427, 0.884, 0.7482], ["O", 0.4302, 0.8893, 0.4267], ["N", 0.0872, 0.8105, 0.4489], ["O", 0.9039, 0.3917, 0.9769], ["B", 0.1814, 0.5376, 0.4617], ["O", 0.9064, 0.6883, 0.4586], ["O", 0.436, 0.1834, 0.4529], ["O", 0.9932, 0.2337, 0.5582], ["O", 0.2903, 0.2566, 0.8528], ["B", 0.9034, 0.1184, 0.4962], ["O", 0.582, 0.2416, 0.8593], ["O", 0.8552, 0.7964, 0.9749], ["N", 0.455, 0.0849, 0.8754], ["B", 0.1593, 0.6896, 0.9418], ["O", 0.6024, 0.531, 0.9373], ["O", 0.4462, 0.3473, 0.9769], ["B", 0.2029, 0.3404, 0.9289], ["O", 0.6112, 0.922, 0.7751], ["O", 0.5212, 0.2587, 0.6308], ["O", 0.8329, 0.2009, 0.5956], ["O", 0.6002, 0.0924, 0.4292], ["O", 0.2741, 0.4228, 0.9546], ["O", 0.7204, 0.7114, 0.5242], ["O", 0.216, 0.0669, 0.8881], ["O", 0.9545, 0.4353, 0.4426], ["O", 0.8259, 0.8523, 0.6017], ["O", 0.5453, 0.9144, 0.8923], ["B", 0.9984, 0.7421, 0.4556], ["O", 0.8645, 0.3122, 0.9071], ["O", 0.1481, 0.7194, 0.9071], ["O", 0.8472, 0.3746, 0.5635], ["N", 0.3304, 0.1813, 0.644], ["Ge", 0.0824, 0.1141, 0.8724], ["B", 0.8566, 0.9063, 0.5698], ["B", 0.063, 0.7481, 0.8796], ["B", 0.8049, 0.916, 0.6332], ["B", 0.5562, 0.1285, 0.8583], ["O", 0.1766, 0.6606, 0.7827], ["B", 0.5484, 0.1545, 0.4575], ["O", 0.0718, 0.5366, 0.8212], ["O", 0.8102, 0.0208, 0.8111], ["O", 0.3344, 0.1098, 0.7244], ["N", 0.085, 0.6382, 0.9692], ["B", 0.8903, 0.2678, 0.5706], ["O", 0.1858, 0.3446, 0.7122], ["O", 0.0757, 0.0784, 0.4329], ["Ge", 0.2864, 0.0354, 0.6312], ["O", 0.4796, 0.5415, 0.451], ["O", 0.677, 0.8081, 0.9438], ["O", 0.8102, 0.0327, 0.6312], ["O", 0.0009, 0.5116, 0.9061], ["O", 0.3435, 0.7985, 0.6749], ["O", 0.4994, 0.2413, 0.5653], ["B", 0.7569, 0.7484, 0.9639], ["O", 0.3988, 0.8415, 0.9791], ["B", 0.1359, 0.4331, 0.7296], ["O", 0.9413, 0.4027, 0.5068], ["B", 0.3695, 0.7594, 0.9517], ["B", 0.4786, 0.6579, 0.788], ["O", 0.8626, 0.8506, 0.5367], ["O", 0.5873, 0.8283, 0.6561], ["O", 0.1507, 0.5751, 0.4263], ["O", 0.8413, 0.5547, 0.5322], ["O", 0.3732, 0.8979, 0.8567], ["B", 0.7366, 0.2046, 0.485], ["O", 0.6298, 0.2792, 0.9217], ["O", 0.7808, 0.8636, 0.6657], ["O", 0.4661, 0.9685, 0.7089], ["B", 0.2825, 0.6409, 0.7694], ["B", 0.5324, 0.302, 0.5966], ["O", 0.736, 0.7091, 0.7874], ["B", 0.505, 0.8746, 0.7807], ["O", 0.0517, 0.8689, 0.8767], ["O", 0.845, 0.1476, 0.8572], ["B", 0.3568, 0.336, 0.9547], ["B", 0.9452, 0.8944, 0.7644], ["N", 0.6598, 0.4219, 0.8704], ["O", 0.7152, 0.3584, 0.8077], ["O", 0.3826, 0.7203, 0.4533], ["B", 0.292, 0.2987, 0.81], ["O", 0.1723, 0.1789, 0.5374], ["B", 0.7829, 0.8021, 0.5147], ["B", 0.6241, 0.4584, 0.563], ["O", 0.1124, 0.7251, 0.8406], ["O", 0.0211, 0.9658, 0.7445], ["B", 0.7434, 0.6095, 0.5411]]}, "definitions": "The barrier for holes is the channel's valence edge less the insulator's, and that for electrons is the insulator's conduction edge less the channel's. By our own rule, the glass's valence edge passes over one filled level for every 20 anions, which in oxides usually puts it 0.2 to 0.7 eV under the highest, and with nitrogen can put it further. Its conduction edge passes over up to as many empty levels that are spread over fewer than ten atoms.", "notes_on_the_results": {"why_null": "Most of this design's stacks have no gap, so charge can cross their interfaces and pin the line-up. The mean barriers are left null, as are those of each stack with no gap."}, "run_times": ["r²SCAN and HSE06 on the channel's crystal in our DFT code (8 atoms): 279 s on 16 vCPUs (AMD EPYC).", "melt, quench and vibrations of the glass with PET-MAD, 6 runs (126 atoms): 2,555 to 2,864 s each on 4 vCPUs (AMD EPYC).", "r²SCAN relaxation of the glass in our DFT code, 6 runs (126 atoms): 350 to 715 s each on 16 vCPUs (AMD EPYC, Intel Xeon).", "levels of the glass in our DFT code, once with HSE06 and twice with dielectric-dependent PBE0, 6 runs (126 atoms): 288 to 702 s each on 16 vCPUs (AMD EPYC, Intel Xeon).", "melt and quench of the insulator on the channel with PET-MAD, 10 runs (276 atoms): 742 to 2,547 s each on 16 vCPUs (AMD EPYC, Intel Xeon).", "r²SCAN relaxation of the stack in our DFT code, 10 runs (276 atoms): 318 to 1,086 s each on 16 vCPUs (AMD EPYC, Intel Xeon)."]}